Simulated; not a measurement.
{"formula": "PrCo2B2C", "space_group": "I4/mmm", "property": "relaxed structure and formation energy", "method": {"name": "r²SCAN", "program": "our DFT code", "known_error": "On magnetic metals in our tests, it missed measured formation enthalpies by 0.08 eV per atom and volumes by 2% on average. Its competing phases and elements may have used any of our builds. Put on one zero, their energies agreed within 0.13 meV per atom in nine of ten, but about one magnetic run in fifty ended in another state."}, "notes": ["A learned potential took the relaxation's first steps, and DFT finished it. No distortion of lower symmetry was looked for, except any that an order of spins or orbitals brings, so the crystal may be unstable against one.", "The hull is built from a list of measured and predicted phases of these elements, in the same method. Most of those were relaxed by a learned potential and then loosely by DFT, which in a few left the potential's cell as it was.", "The states at the Fermi level are averaged over about 0.1 eV.", "Our list of phases has no other structure of this formula, so none was compared.", "Pr is calculated as trivalent, with its 4f electrons held in the core, so their moment and levels are left out. Its PAW file is pslibrary's, regenerated with an added f projector that was set by agreement with VASP.", "Holding 4f in the core leaves false steps in formation energy from one lanthanide to the next. The energy above the hull mostly cancels these steps. r²SCAN puts the magnetic metals Cr, Fe and Co too low in energy beside many of their compounds, so one that has been made can seem unstable, most of all where that element is among its competing phases. In our tests, the formation energies of CoSb, Co₂P, Zr₂Co, HfCo₂, FeGe, FeSi and Cr₃Si lay about 0.1 to 0.2 eV per atom above measured ones, but those of Pt's alloys with Cr or Fe (CrPt₃, FePt, FePt₃ and Fe₃Pt) lay about as far below. A frozen 4f shell overstates the lanthanides' contraction.", "r²SCAN can give a metal moments that are too large, or that the real one lacks, and can choose the wrong order."], "structure": {"cell": {"a": 3.657, "c": 10.328}, "sites": [["Pr", "2a", 0, 0, 0], ["Co", "4d", 0, 0.5, 0.25], ["B", "4e", 0, 0, 0.3542], ["C", "2b", 0, 0, 0.5]], "relaxed_in": "r²SCAN", "before_relaxation": {"source": "a calculated one from the Materials Project", "space_group": "I4/mmm", "cell": {"a": 3.687, "c": 10.081}, "sites": [["Pr", "2a", 0, 0, 0], ["Co", "4d", 0, 0.5, 0.25], ["B", "4e", 0, 0, 0.3498], ["C", "2b", 0, 0, 0.5]]}}, "values": {"formation_energy_eV_per_atom": -0.298, "energy_above_hull_meV_per_atom": 86, "band_gap_eV": 0.0, "states_at_fermi_level_per_eV_per_atom": 0.34, "unenhanced_sommerfeld_coefficient_mJ_per_K2_per_mol_of_atoms": 0.8, "density_g_per_cm3": 7.03, "volume_Å3_per_atom": 11.51, "magnetic_order_without_4f_moments": "antiferromagnetic", "kind_of_order_is_decided_in_this_method": true, "net_moment_without_4f_moments_μB_per_formula_unit": 0.0, "dimensions_of_bonding": 3, "is_polar": false, "nearest_neighbours_Å": {"B–C": 1.51, "Co–B": 2.12, "Pr–C": 2.59}, "neighbours": {"Pr": "4 C at 2.59 Å, 10 B (8 at 2.99 and 2 at 3.66 Å), 8 Co at 3.16 Å and 4 Pr at 3.66 Å", "Co": "4 B at 2.12 Å, 4 Co at 2.59 Å and 4 Pr at 3.16 Å [CoB₄ tetrahedron, angles 105 to 119°]", "B": "1 C at 1.51 Å and 4 Co at 2.12 Å", "C": "2 B at 1.51 Å (180° apart) and 4 Pr at 2.59 Å"}, "lowest_mixture_of_other_formulas": [{"formula": "PrB2C2", "space_group": "P4/mbm", "share_of_atoms": 0.417, "formation_energy_eV_per_atom": -0.483, "structure_is_from": "the Materials Project"}, {"formula": "PrCo2B2", "space_group": "I4/mmm", "share_of_atoms": 0.417, "formation_energy_eV_per_atom": -0.438, "structure_is_from": "the Materials Project"}, {"formula": "Co", "share_of_atoms": 0.167}], "energy_above_that_mixture_meV_per_atom": 86}, "measured": ["The measured magnetic order of its Pr atoms is antiferromagnetic (quoted by Falconi et al., arXiv:1009.4437, 2010). The calculation holds the 4f electrons of Pr in the core, and so leaves out their moments.", "A real order can be non-collinear, or repeat over a longer distance than any of the few arrangements that are calculated."], "notes_on_the_results": {"notes": ["Through its 4 C, Pr shares edges with 4 Pr, and corners with 4 Pr (Pr–C–Pr 180°). That count leaves out Co and B.", "The formation energy is relative to double hcp Pr, ferromagnetic fcc Co (lower in r²SCAN than its usual form), α-rhombohedral B and graphite.", "The relaxed crystal is itself among the listed phases, one from the Materials Project, and the Materials Project or the COD lists a sample in its space group."]}, "run_times": {"relaxation_and_ground_state": ["Our DFT code, r²SCAN single point, 12 runs: from 7 s (6 atoms, 147 k-points, spin-polarised) to 24 s (12 atoms, 392 k-points, spin-polarised, light settings) on 4 vCPUs (AMD EPYC), summing to 3.0 min.", "Our DFT code, r²SCAN single point, 7 runs (12 atoms, spin-polarised): from 9 s to 20 s (both of those: 400 k-points, light settings) on 16 vCPUs (AMD EPYC), summing to 1.7 min.", "Our DFT code, r²SCAN relaxation, 5 runs (spin-polarised): from 10 s (6 atoms, 576 k-points, 5 steps) to 18 s (6 atoms, 576 k-points, 9 steps) on 16 vCPUs (AMD EPYC), summing to 68 s.", "Our DFT code, r²SCAN single point, 3 runs (spin-polarised, light settings): from 89 s (6 atoms, 800 k-points) to 2.9 min (12 atoms, 392 k-points) on 4 vCPUs (AMD EPYC), summing to 6.2 min.", "Our DFT code, r²SCAN single point with band energies (12 atoms, 726 k-points, bands at 164 k-points, spin-polarised): 14 s on 16 vCPUs (AMD EPYC).", "Together these used 86 vCPU-minutes."]}}